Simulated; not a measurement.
{"formula": "RbKCo2Cl8", "space_group": "P-1", "property": "refractive index and optical absorption", "method": {"name": "r²SCAN+U+rVV10 by independent particles, moved to HSE06's gap, without excitons, local fields, phonons or spin–orbit coupling", "program": "dft", "known_error": "We have no test on magnets, and in our tests on 54 other crystals with direct gaps over 1.2 eV, it missed the refractive index measured below the gap by 3% on average."}, "notes": ["In a magnet one shift for all transitions is crude, and those within an ion's own shell, which colour many such crystals, are missing.", "The onsets share the error of HSE06's gap. In our tests on 44 magnetic insulators of 3d metals, HSE06 missed the measured gap, mostly an edge of absorption, by 0.7 eV on average, and was usually too wide.", "The remaining notes are on the crystal's structure and ground state.", "In our tests on five chlorides and bromides, the gap in r²SCAN with a U was up to 1.5 eV too narrow.", "r²SCAN+U+rVV10 can choose the wrong magnetic order, or give one to a crystal that really has none.", "With a U, an order of the d orbitals can distort a crystal far more than it really does."], "values": {"refractive_index_at_long_wavelengths": 1.8, "electronic_permittivity": 3.24, "refractive_index_at_589_nm": 1.93, "refractive_index_at_589_nm_by_polarisation": {"at 52° from b": 1.9, "at 23° from a": 1.94, "at 37° from c": 1.95}, "birefringence_at_long_wavelengths": 0.014, "birefringence_at_589_nm": 0.049, "abbe_number": null, "onset_of_direct_absorption_at_1_per_μm_eV": 2.54, "onset_above_band_gap_eV": 0.02, "onset_of_direct_absorption_at_10_per_μm_eV": 2.9, "direct_absorption_at_589_nm_per_μm": 0, "efficiency_of_an_ideal_solar_cell_0.5_μm_thick_by_direct_absorption_percent": 10.9}, "structure": {"cell": {"a": 6.529, "b": 6.611, "c": 9.754, "alpha": 90.22, "beta": 109.54, "gamma": 118.44}, "sites": [["Rb", "1a", 0, 0, 0], ["K", "1g", 0, 0.5, 0.5], ["Co", "2i", 0.491, 0.7468, 0.2265], ["Cl", "2i", 0.1151, 0.1603, 0.6923], ["Cl", "2i", 0.2699, 0.4375, 0.3037], ["Cl", "2i", 0.3185, 0.6613, 0.986], ["Cl", "2i", 0.4906, 0.052, 0.3104]], "relaxed_in": "r²SCAN+U+rVV10 (U = 2.3 eV on Co)", "starting_structure": "a calculated one from the Alexandria database"}, "ground_state": {"method": "r²SCAN+U+rVV10", "program": "dft", "energy_above_hull_meV_per_atom": 84, "magnetic_order": "antiferromagnetic"}, "notes_on_the_results": {"notes": ["Every transition is moved up by 1.05 eV, which makes the least direct gap 2.53 eV, as in HSE06. That is also its band gap, to within 0.02 eV.", "The transition across r²SCAN+U+rVV10's least direct gap is weak: its Kane energy 2|p|²/m is 0.02 eV, as a mean over polarisations. No transition at that point up to 3.0 eV higher has a mean Kane energy of 1 eV.", "Some polarisation reaches 1 per μm at 2.53 eV, and at 2.81 eV all of them do, a spread of 0.28 eV. The first polarisation lies at 12° from c and the last at 47° from b, 72° apart.", "Up to 10 eV, the mean ε₂, smoothed by 0.1 eV, has 5 peaks, of which the lowest in energy and the most prominent are 2.7 at 3.1 eV, 1.4 at 5.4 eV, 2.3 at 6.4 eV and 1.0 at 7.6 eV.", "The mean index rises by 0.2324 from 656 to 486 nm, for an Abbe number of 4.0, which doesn't count, since the crystal absorbs at or near those wavelengths.", "Sunlight (AM1.5G) offers 6.0 mA/cm² above the band gap of 2.52 eV, of which a film 500 nm thick on a mirror, with no reflection at its front, absorbs 5.4. With only the radiative loss of a perfect absorber with that gap, a film's efficiency would be 10.9%.", "The remaining notes are on the crystal's structure and ground state.", "The crystal's relaxation began in space group R-3 with 12 atoms in the primitive cell, and didn't keep that symmetry."]}, "run_times": {"this_property": ["HSE06 single point with band energies (24 atoms, 18 k-points, bands at 8 k-points, spin-polarised): 1.8 min on 32 vCPUs (Intel Xeon).", "r²SCAN+U+rVV10 single point with independent-particle optics (24 atoms, 60 k-points, 30-point k-mesh for the optics, 249 bands, k·p interpolation between the k-points, spin-polarised): 3.0 min on 16 vCPUs (Intel Xeon).", "r²SCAN+U+rVV10 single point with independent-particle optics (24 atoms, 60 k-points, 1 k-point for the optics, 58 empty bands, spin-polarised): 2.6 min on 16 vCPUs (Intel Xeon).", "Together these used 2.5 vCPU-hours."]}}